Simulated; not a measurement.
{"formula": "HgC4N2H4Br2", "space_group": "C2/m", "property": "large polarons", "method": {"name": "r²SCAN+rVV10, by Fröhlich's model and Feynman's solution of it, from the band masses, the Born charges and the vibrations at Γ, with the response to a field in r²SCAN", "program": "dft", "known_error": "In our tests on six simple semiconductors and halides, the electrons' coupling lay within 20% of the value that follows from measurements in five (listed by Devreese, arXiv:cond-mat/0004497) and was half of it in CuCl (whose measured phonon we took from memory), and holes, edges of d or f bands and compounds of Pb, Bi or Po weren't tested."}, "notes": ["Spin–orbit coupling is left out. Where an edge is made of the levels of Hg or Br, other than s levels, it can change that carrier's mass severalfold, and the other values change with the mass.", "Masses are in electron masses, at the polar phonons' energy from each band edge, and α is the Fröhlich coupling. The model leaves out short-range forces, which can trap a carrier whatever its α.", "Here k is in the reciprocal vectors of the cell that is given.", "The remaining notes are on the crystal's structure and ground state.", "The gap in r²SCAN+rVV10 is typically 20 to 30% too narrow, by our tests."], "caution": "The crystal's structure or ground state is in some doubt; see the notes after the results.", "structure": {"cell": {"a": 12.265, "b": 7.67, "c": 3.905, "beta": 94.79}, "sites": [["Hg", "2a", 0, 0, 0], ["C", "8j", 0.0881, 0.4094, 0.9233], ["N", "4g", 0, 0.3207, 0], ["H", "8j", 0.159, 0.3357, 0.859], ["Br", "4i", 0.1637, 0, 0.5308]], "relaxed_in": "r²SCAN+rVV10", "starting_structure": "a measured one from the Crystallography Open Database"}, "values": {"electron_frohlich_coupling": 4.63, "electron_polaron_binding_meV": 77, "electron_polaron_mass_m_e": 5.2, "hole_frohlich_coupling": null, "hole_polaron_binding_meV": null, "hole_polaron_mass_m_e": null, "mean_longitudinal_polar_phonon_meV": 16}, "ground_state": {"method": "r²SCAN+rVV10", "program": "dft", "energy_above_hull_meV_per_atom": 249, "magnetic_order": "none"}, "notes_on_the_results": {"notes": ["ε∞ is 3.71 and ε₀ is 6.53, and 1/ε∞ − 1/ε₀, as a mean over directions, is 0.115. The longitudinal polar modes that screen most lie between 9 and 22 meV.", "Electrons, at the zone-boundary point k = (1, 0, −0.5): the conductivity mass is 1.5, and α uses ⟨√m⟩² = 1.6. Summed over the polar modes, α is 4.63, and with a mean phonon of 16 meV the length √(ħ/2mω) is 12.3 Å. The polaron is bound by 77.1 meV, and its mass is 5.2. By direction and band, the masses run from about 0.88 to 2.9 or more, so one mass stands for them only roughly.", "Holes, at Γ: the conductivity mass is 1.1, and α uses ⟨√m⟩² = 1.5. Summed over the polar modes, α is 4.04, and with a mean phonon of 16 meV the length √(ħ/2mω) is 12.8 Å. The polaron is bound by 67.1 meV, and its mass is 7.5. With the band's anisotropy, the coupling is taken to add to the polaron's mass as α = 6.04 would in a round band. By direction and band, the masses run from about 0.45 to 5.7 or more, so one mass stands for them only roughly. The polaron's mass is unsure, since at so strong a coupling it rises steeply with any error in α, and the carrier may trap itself. None of these numbers for the holes counts as a value, since in r²SCAN+rVV10 another valley at a point near the zone-boundary point k = (1, 0, 0), or a flat stretch of the band, lies within 0.05 eV of their edge, and the model leaves that out.", "The remaining notes are on the crystal's structure and ground state.", "Learned potentials relaxed some other structures of this formula and put them higher, and DFT didn't calculate them, so one may still be lower."]}, "run_times": {"this_property": ["r²SCAN+rVV10 finite-difference Γ-point phonons with their ground state (13 atoms, 96 k-points): 67 s on 16 vCPUs (AMD EPYC).", "r²SCAN DFPT permittivity and Born charges with their ground state (13 atoms, 96 k-points, further k-points of its own for the field's response): 16 s on 16 vCPUs (AMD EPYC).", "r²SCAN+rVV10 single point with band energies, 2 runs (13 atoms, 48 k-points, bands at 98 k-points): 5 to 7 s each on 16 vCPUs (AMD EPYC).", "r²SCAN+rVV10 single point with band energies, 3 runs (13 atoms, 48 k-points): from 5 s (bands at 13 k-points) to 8 s (bands at 16 k-points) on 4 vCPUs, summing to 20 s.", "Together these used 27 vCPU-minutes."]}}